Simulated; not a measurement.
{"formula": "CaLaNi2", "space_group": "R3m", "property": "magnetic moments under pressure", "method": {"name": "r²SCAN+rVV10, from cells of slightly less and more volume with the shape and atoms relaxed, at 0 K", "program": "dft", "known_error": "In our tests of r²SCAN on three strongly magnetic metals, the net moment's fall with pressure was within 12% of the measured one in two of them, but three times too small in YFe₂, and in 29 crystals whose d ln m/d ln V was 1 or more, another meta-GGA found no magnetic order in half, and typically differed by a factor of two in the rest."}, "notes": ["Its molecules, chains or layers are only weakly bound to one another, so the modulus, and any slope per GPa, is rough."], "caution": "The crystal's structure or ground state is in some doubt; see the notes after the results.", "structure": {"cell": {"a": 4.02, "c": 21.849}, "sites": [["Ca", "3a", 0, 0, 0], ["La", "3a", 0, 0, 0.1699], ["Ni", "3a", 0, 0, 0.4218], ["Ni", "3a", 0, 0, 0.7554]], "relaxed_in": "r²SCAN+rVV10", "starting_structure": "a calculated one from the Alexandria database"}, "values": {"log_moment_slope_with_log_volume": -0.65, "hydrostatic_bulk_modulus_GPa": 35.4}, "ground_state": {"method": "r²SCAN+rVV10", "program": "dft", "energy_above_hull_meV_per_atom": 53, "magnetic_order": "antiferromagnetic", "kind_of_order_is_decided_in_this_method": false}, "notes_on_the_results": {"notes": ["With 2% less and more volume (steps of 0.02 in ln V), and the shape and atoms relaxed, in the same magnetic order, the pressure changes by +0.74 and −0.67 GPa, which is a bulk modulus of 35.4 GPa. Each 1% of volume changes a by 0.22% and c by 0.56%.", "The integral of the spin density's size, which is 0.27 μB per atom, changes by +1.00% when squeezed and by −1.61% when stretched, so d ln m/d ln V is −0.65.", "The remaining notes are on the crystal's structure and ground state.", "The magnetic order is undecided, since the lowest states are too close to rank with confidence. DFT often gives a metal weak moments that the real one lacks, so this one's may not be real."]}, "run_times": {"this_property": ["r²SCAN+rVV10 relaxation in a fixed cell, 5 runs (8 atoms, 432 k-points, spin-polarised): from 30 s (1 step) to 71 s (3 steps) on 16 vCPUs (Intel Xeon), summing to 4.8 min."]}}